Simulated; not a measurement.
{"formula": "CuRhO2", "space_group": "R-3m", "property": "point defect", "of": {"defect": "interstitial Rh"}, "method": {"name": "HSE06 supercell at one k-point, with the atoms held where r²SCAN left them after a search in PBEsol, and corrected for its size", "program": "VASP 6.6.1, with our DFT code for the band gap and the permittivities, and pydefect 0.10.1 for the correction"}, "notes": ["Charges from +3 to −1 were calculated, in a supercell of 72 atoms whose images lie 9.6 Å apart. There, at one mean-value k-point, away from Γ, VASP relaxed 23 defect structures with PBEsol, and then, with r²SCAN, the best at each charge that the defect held. A relaxation stops, often at its first step in the second functional, once it is predicted to gain under 4 meV more in the first or 8 meV in the second, and that gain is counted. One that runs out of steps may have up to 50 meV left. The size correction (after Kumagai and Oba) uses a static permittivity of 9.2 to 12.3 by axis.", "VASP then ran HSE06 on four of the defect's structures and on the perfect cell, with the atoms held. Those are the states that were stable in r²SCAN or might become so, with any other spin that lay lowest in PBEsol but that neither of the two could hold, and the hybrid hasn't tested any other charge. The valence-band top is the perfect cell's highest level, moved by r²SCAN's step from its k-point to the true top, and the gap of 2.3 eV is HSE06's by our DFT code.", "The remaining notes are on the crystal's structure and ground state.", "r²SCAN puts Cu's and Ag's filled d levels too high, so such a compound's gap is typically 0.8 to 1.5 eV too narrow, and can close."], "caution": "Some of these results are doubtful; see the notes after them.", "values": {"host_band_gap_eV": 2.25, "stable_charges": [2, 1, 0, -1], "transition_levels": [{"charges": "+2/+1", "above_valence_band_eV": 0.19, "below_conduction_band_eV": 2.07}, {"charges": "+1/0", "above_valence_band_eV": 0.97, "below_conduction_band_eV": 1.29}, {"charges": "0/-1", "above_valence_band_eV": 1.81, "below_conduction_band_eV": 0.44}]}, "structure": {"cell": {"a": 3.085, "c": 17.024}, "sites": [["Cu", "3a", 0, 0, 0], ["Rh", "3b", 0, 0, 0.5], ["O", "6c", 0, 0, 0.1072]], "relaxed_in": "r²SCAN", "starting_structure": "a measured one from the Crystallography Open Database"}, "ground_state": {"method": "r²SCAN", "program": "our DFT code", "energy_above_hull_meV_per_atom": 0, "magnetic_order": "none"}, "notes_on_the_results": {"notes": ["As the Fermi level rises through the gap, the defect's charge goes from +2 to +1, then 0, then −1. (+2/+1) lies 0.19 eV above the valence-band top and 2.07 eV below the conduction-band bottom. (+1/0) lies 0.97 eV above the valence-band top and 1.29 eV below the conduction-band bottom. (0/−1) lies 1.81 eV above the valence-band top and 0.44 eV below the conduction-band bottom.", "At a charge of +2, with one unpaired electron and 45% of the atoms' spin on one Rh, it has 2 O at 1.95 Å, and one Cu atom has moved 2.0 Å away from it. At a charge of +1, it has 2 O at 1.93 to 1.97 Å, and one Cu atom has moved 2.2 Å away from it. At a charge of 0, with one unpaired electron and 48% of the atoms' spin on one Rh, it has 2 O at 1.94 to 1.97 Å, and one Cu atom has moved 2.2 Å away from it. At a charge of −1, it has 2 O at 1.93 to 1.96 Å, and one Cu atom has moved 2.1 Å away from it.", "Where Rh has a partly filled d or f shell, its levels are less sure, since its structures and spins come from semilocal functionals, and a hybrid too can misplace such a shell. That near the valence-band top, and at so high a charge, (+2/+1) may not lie in the gap at all, given the error of the correction for the cell's size. At a charge of −1, besides the usual starting structures, two of the structures began with this Rh in the void that it takes at a charge of +1. In r²SCAN the best structure at −1 came from such a starting structure. At −1, r²SCAN relaxed more than one structure, and the first was kept unless another lay over 0.05 eV lower, both with and without the size correction.", "Each charge's spin was chosen at a k-point that splits degenerate levels, and in PBEsol unless another came close there, so a higher one may be the true one. Only its likeliest places were calculated, so a lower one may have been missed. At a charge of +2, +1, 0 and −1 it has pushed one Cu so far that it may have taken that atom's site, and left that atom as the interstitial. The two may then cost less apart. Only the nearest neighbours are listed, so longer bonds may be left out.", "In r²SCAN another spin lay about as low at a charge of +2 and +1. The hybrid may not have been run with that spin, so such a charge may be more stable than it seems here."], "on_the_method": {"known_error": "This sort of defect wasn't checked systematically, but donors' levels deeper than 0.1 eV were 0.3 eV from measured ones on average, and anion vacancies' 0.5 eV."}}, "run_times": {"this_property": ["Our DFT code, r²SCAN single point (4 atoms, 256 k-points): 4 s on 4 vCPUs (AMD EPYC).", "Our DFT code, HSE06 single point with band energies (4 atoms, 432 k-points, bands at 4 k-points): 44 s on 16 vCPUs (AMD EPYC).", "Our DFT code, r²SCAN single point with band energies (4 atoms, 400 k-points, bands at 4 k-points): 6 s on 4 vCPUs (AMD EPYC).", "Our DFT code, r²SCAN DFPT Γ-point phonons, permittivity and Born charges with their ground state (4 atoms, 500 k-points, further k-points of its own for the field's response): 29 s on 4 vCPUs (Intel Xeon Platinum 8488C).", "pydefect, finite-size charge corrections, 30 runs: 2 to 4 s each on 4 vCPUs (AMD EPYC), summing to 73 s.", "Its runs, timed or not, include those on the perfect crystal, and the semilocal search for the defect's structures."]}}